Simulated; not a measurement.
{"formula": "ZnAl2Se2S2", "space_group": "C2", "property": "orbital make-up of the electronic states", "method": {"name": "r²SCAN, with Löwdin's projections of the states", "program": "our DFT code", "known_error": "In our tests on 61 crystals, our DFT code and VASP agreed within 0.05 eV on a centre and 1 point on a share nine times in ten, but another choice of orbitals often changes a share by 10 to 60% of itself, and typically moves a centre by 0.1 eV, or by 0.3 for an early metal's d and 0.7 for a metal's p."}, "notes": ["Our DFT code projects the states on free atoms' orbitals, made orthogonal by Löwdin's method, and our own script averages over energy, so counts and shares are approximate.", "A shell's centre is the mean energy of the middle 80% of its filled states, over all its element's atoms, and its marks are the means around their 10% and 90% points. Its count includes its share of the bonds, so a formally empty shell has one too.", "In our tests against measurement (in arXiv:1505.05245 and arXiv:2007.11150), r²SCAN put the d states of Zn and Cd 1.6 to 3.2 eV too high.", "Energies are from the valence-band top, and states are counted down to −17 eV. A shell may have gaps between its marks, so its centre is a mean and needn't be a level. Weight in a distant band can pull a mark far out, and the centre too.", "The shares of the highest filled and the lowest empty state are means over any states that are degenerate with them. Those within 0.3 eV can differ, since a flatter band nearby can outweigh that state.", "These states are calculated without spin–orbit coupling, which would split Se 4p.", "The remaining notes are on the crystal's structure and ground state.", "The gap in r²SCAN is typically 20 to 30% too narrow, by our tests."], "caution": "Some of these results are doubtful; see the notes after them.", "structure": {"cell": {"a": 7.628, "b": 10.602, "c": 5.439, "beta": 134.18}, "sites": [["Zn", "2a", 0, 0, 0], ["Al", "2a", 0, 0.4998, 0], ["Al", "2b", 0, 0.7402, 0.5], ["Se", "4c", 0.2345, 0.3641, 0.4903], ["S", "4c", 0.2372, 0.624, 0.9884]], "relaxed_in": "r²SCAN", "starting_structure": "a calculated one from the Materials Project"}, "values": {"filled_shells": {"Zn 3d": {"electrons_per_atom": 10.0, "centre_eV": -6.2, "lower_mark_eV": -6.4, "upper_mark_eV": -5.6}, "Al 3p": {"electrons_per_atom": 1.6, "centre_eV": null, "lower_mark_eV": null, "upper_mark_eV": -1.6}, "Se 4p": {"electrons_per_atom": 4.7, "centre_eV": -2.08, "lower_mark_eV": -4.8, "upper_mark_eV": -0.4}, "S 3p": {"electrons_per_atom": 4.9, "centre_eV": -2.58, "lower_mark_eV": -5.3, "upper_mark_eV": -0.7}}, "shares_within_0.3_eV_of_the_valence_band_top_percent": {"Se 4p": 79, "S 3p": 14, "Al 3p": 2, "Zn 3d": 1, "the rest": 4}, "shares_within_0.3_eV_of_the_conduction_band_bottom_percent": {"Al 3p": 24, "S 3p": 7, "Se 4p": 4, "the rest": 65}, "shares_of_the_highest_filled_state_percent": {"Se 4p": 87, "S 3p": 6, "Al 3p": 1, "Zn 3d": 1, "the rest": 5}, "shares_of_the_lowest_empty_state_percent": {"Al 3p": 11, "S 3p": 6, "Se 4p": 4, "the rest": 79}}, "ground_state": {"method": "r²SCAN", "program": "our DFT code", "energy_above_hull_meV_per_atom": 9, "magnetic_order": "none"}, "notes_on_the_results": {"notes": ["Part of Al 3p lies far down, among the s bands, which pull its lower mark down to −12.7 eV, and can pull its centre too, which comes out at −6.04 eV, so neither is given as a value.", "The rest of the states lies in shells that aren't named, such as most elements' outer s, or in no orbital, as between the atoms. At the conduction-band bottom it is so large that the named shells are a poor description. Most metals' empty p shells aren't projected on, so their neighbours' counts and shares take in part of that weight.", "The remaining notes are on the crystal's structure and ground state.", "Learned potentials relaxed some other structures of this formula and put them higher, and DFT didn't calculate them, so one may still be lower."]}, "run_times": {"this_property": ["Our DFT code, r²SCAN single point with density of states (7 atoms, 5×5×5 k-mesh, 12×12×12 k-mesh for the density of states): 22 s on 16 vCPUs (AMD EPYC)."]}}